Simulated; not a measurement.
{"formula": "TiCrC2", "space_group": "P6_3/mmc", "property": "orbital make-up of the electronic states", "method": {"name": "r²SCAN, with Löwdin's projections of the states", "program": "our DFT code", "known_error": "In our tests on 61 crystals, our DFT code and VASP agreed within 0.05 eV on a centre and 1 point on a share nine times in ten, but another choice of orbitals often changes a share by 10 to 60% of itself, and typically moves a centre by 0.1 eV, or by 0.3 for an early metal's d and 0.7 for a metal's p."}, "notes": ["Our DFT code projects the states on free atoms' orbitals, made orthogonal by Löwdin's method, and our own script averages over energy, so counts and shares are approximate.", "A shell's centre is the mean energy of the middle 80% of its filled states, over all its element's atoms, and its marks are the means around their 10% and 90% points. Its count includes its share of the bonds, so a formally empty shell has one too.", "Energies are from the Fermi level, and states are counted down to −17 eV. A shell may have gaps between its marks, so its centre is a mean and needn't be a level. Weight in a distant band can pull a mark far out, and the centre too.", "Densities of states are of both spins, and are converged to about 5%, except beside narrow peaks and in dips. Those at the Fermi level are averaged over about 0.1 eV, so beside a steep edge they take in its tail.", "The rest of the states lies in shells that aren't named, such as most elements' outer s, or in no orbital, as between the atoms. Most metals' empty p shells aren't projected on, so their neighbours' counts and shares take in part of that weight.", "The remaining notes are on the crystal's structure and ground state.", "r²SCAN puts the magnetic metals Cr, Fe and Co too low in energy beside many of their compounds, so one that has been made can seem unstable, most of all where that element is among its competing phases."], "caution": "The crystal's structure or ground state is in some doubt; see the notes after the results.", "structure": {"cell": {"a": 2.941, "c": 9.715}, "sites": [["Ti", "2a", 0, 0, 0], ["Cr", "2c", "1/3", "2/3", 0.25], ["C", "4f", "1/3", "2/3", 0.6326]], "relaxed_in": "r²SCAN", "starting_structure": "a calculated one from the Alexandria database"}, "values": {"filled_shells": {"Ti 3d": {"electrons_per_atom": 2.8, "centre_eV": -3.92, "lower_mark_eV": null, "upper_mark_eV": -1.4}, "Cr 3d": {"electrons_per_atom": 5.0, "centre_eV": -3.13, "lower_mark_eV": -7.9, "upper_mark_eV": -0.6}, "C 2p": {"electrons_per_atom": 3.2, "centre_eV": -4.19, "lower_mark_eV": -6.4, "upper_mark_eV": -1.7}}, "states_at_the_fermi_level_per_eV_per_atom": 0.082, "mean_states_per_eV_per_atom_in_ranges_from_the_fermi_level": {"−1.5 to 0 eV": 0.36, "−0.3 to 0 eV": 0.18, "0 to 0.3 eV": 0.13, "0 to 1.5 eV": 0.55}, "shares_at_the_fermi_level_percent": {"Cr 3d": 49, "Ti 3d": 32, "C 2p": 17, "the rest": 1}, "states_at_the_fermi_level_per_eV_per_atom_of_its_element": {"Ti 3d": 0.11, "Cr 3d": 0.16, "C 2p": 0.028}}, "ground_state": {"method": "r²SCAN", "program": "our DFT code", "energy_above_hull_meV_per_atom": 60, "magnetic_order": "antiferromagnetic"}, "notes_on_the_results": {"notes": ["Part of Ti 3d lies far down, among the s bands, which pull its lower mark down to −9.2 eV, so that isn't given as a value.", "Within 1.5 eV of the Fermi level the density of states, per eV and atom and averaged over about 0.1 eV, is highest (1.07) at +1.40 eV. Within 1.5 eV of the Fermi level it is lowest (0.082) at the Fermi level.", "The remaining notes are on the crystal's structure and ground state.", "DFT often gives a metal weak moments that the real one lacks, so this one's may not be real."]}, "run_times": {"this_property": ["Our DFT code, r²SCAN single point with density of states (32 atoms, 168 k-points, 1,001-point k-mesh for the density of states, spin-polarised): 2.9 min on 16 vCPUs (AMD EPYC)."]}}